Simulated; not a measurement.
{"formula": "Cu3PO4", "space_group": "P-3m1", "property": "electric field gradients and quadrupole couplings", "method": {"name": "r²SCAN", "program": "dft", "known_error": "In our tests on 74 crystals, 83 quadrupole couplings of various elements lay typically 10% from the measured ones, and within 25% four times in five, though small ones can be far off."}, "notes": ["The gradients are for atoms at rest. Vzz is the tensor's principal value of largest size. A coupling is the size of eQVzz/h, for the isotope's tabulated quadrupole moment Q (Stone, IAEA, INDC(NDS)-0833, 2021). A site's number counts its element's sites in the structure's order.", "The remaining notes are on the crystal's structure and ground state.", "r²SCAN binds monovalent Cu in oxides too weakly against divalent Cu and the metal, by about 0.1 eV for each Cu atom in our test against measurement. So it makes Cu₂O unstable against CuO and Cu, though the real one is stable.", "r²SCAN puts Cu's and Ag's filled d levels too high, so such a compound's gap is typically 0.8 to 1.5 eV too narrow, and can close."], "values": {"sites": {"Cu": {"Vzz_1e21_V_per_m2": 4.82, "asymmetry": 0.64, "Vzz_axis": "at 84° to its shortest bond (to O)", "isotope": "63Cu", "quadrupole_coupling_size_MHz": 25.6, "highest_NQR_line_MHz": 13.7}, "P": {"Vzz_1e21_V_per_m2": -1.2, "asymmetry": 0.0}, "O1": {"Vzz_1e21_V_per_m2": 7.19, "asymmetry": 0.0, "isotope": "17O", "quadrupole_coupling_size_MHz": 4.45, "highest_NQR_line_MHz": 1.34}, "O2": {"Vzz_1e21_V_per_m2": 9.84, "asymmetry": 0.08, "isotope": "17O", "quadrupole_coupling_size_MHz": 6.09, "highest_NQR_line_MHz": 1.83}}}, "structure": {"cell": {"a": 6.308, "c": 5.272}, "sites": [["Cu", "6i", 0.1332, 0.8668, 0.2343], ["P", "2d", "1/3", "2/3", 0.8077], ["O", "2d", "1/3", "2/3", 0.0991], ["O", "6i", 0.2018, 0.7982, 0.6999]], "relaxed_in": "r²SCAN", "starting_structure": "a calculated one from the Open Quantum Materials Database"}, "ground_state": {"method": "r²SCAN", "program": "dft", "energy_above_hull_meV_per_atom": 98, "magnetic_order": "none"}, "notes_on_the_results": {"notes": ["By Löwdin's projections, Cu's d orbitals hold 9.77 electrons, and dxy + dx²−y² − (dxz + dyz)/2 − dz² is −0.05, with z along the axis of Vzz. These counts move charge from anions to cations, so they compare only between sites with like neighbours, and to about 0.03 electron. A positive imbalance makes Vzz more positive, but uneven p orbitals, which aren't counted, often outweigh it."]}, "run_times": {"this_property": ["r²SCAN single point with electric field gradients (16 atoms, 243 k-points): 16 s on 4 vCPUs (AMD EPYC).", "r²SCAN single point (16 atoms, 243 k-points): 22 s on 4 vCPUs (AMD EPYC).", "Together these used 2.5 vCPU-minutes."]}}